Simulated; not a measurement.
{"formula": "Ca5SnSe6", "space_group": "C2/m", "property": "shifts of the vibrations at Γ with pressure", "method": {"name": "harmonic modes at Γ, from force constants by displacements in r²SCAN+rVV10, in cells with 2% less and more volume, with the shape and atoms relaxed", "program": "The DFT code, with our own scripts for the modes and their slopes", "known_error": "In our tests on 14 insulators without moments, half of 62 measured slopes, all under 10 cm⁻¹ per GPa, were met within 0.4, and nine in ten within 1.1."}, "notes": ["A Grüneisen parameter is −d ln ν/d ln V, and a slope is that times the frequency over the bulk modulus, both at zero pressure and 0 K.", "In our tests, two codes' Grüneisen parameters differed by up to 0.15 for lines above 170 cm⁻¹, and mostly by up to 0.4 for those from 90 to 150, and none under 90 was compared. For a line near 90 cm⁻¹ that pressure softens fast, they were −5.9 and −4.4.", "Polar modes are taken at their transverse frequencies.", "The cell's angles change too, so the axes' changes needn't add up to the volume's.", "The values leave out spin–orbit coupling.", "The remaining notes are on the crystal's structure and ground state.", "The gap in r²SCAN+rVV10 is typically 20 to 30% too narrow, by our tests."], "values": {"highest_mode_slope_cm-1_per_GPa": 5.0, "highest_mode_gruneisen_parameter": 1.13, "least_gruneisen_parameter_of_modes_from_50_cm-1": 0.0, "modes": [{"frequency_cm-1": 79, "symmetry": "Bu", "allowed_in": "infrared", "gruneisen_parameter": 3.1, "slope_cm-1_per_GPa": 4.6, "kinetic_energy_and_motion": "Sn 77%"}, {"frequency_cm-1": 82, "symmetry": "Bu", "allowed_in": "infrared", "gruneisen_parameter": 2.4, "slope_cm-1_per_GPa": 3.6, "kinetic_energy_and_motion": "Sn 70%, Se 21%"}, {"frequency_cm-1": 84, "symmetry": "Au", "allowed_in": "infrared", "gruneisen_parameter": 2.3, "slope_cm-1_per_GPa": 3.5, "kinetic_energy_and_motion": "Sn 78%"}, {"frequency_cm-1": 99, "symmetry": "Bu", "allowed_in": "infrared", "gruneisen_parameter": 0.3, "slope_cm-1_per_GPa": 0.5, "kinetic_energy_and_motion": "Se 81%, Ca 16%"}, {"frequency_cm-1": 108, "symmetry": "Au", "allowed_in": "infrared", "gruneisen_parameter": 1.4, "slope_cm-1_per_GPa": 2.9, "kinetic_energy_and_motion": "Se 88%"}, {"frequency_cm-1": 109, "symmetry": "Bu", "allowed_in": "infrared", "gruneisen_parameter": 1.8, "slope_cm-1_per_GPa": 3.7, "kinetic_energy_and_motion": "Se 91%"}, {"frequency_cm-1": 110, "symmetry": "Bg", "allowed_in": "Raman", "gruneisen_parameter": 0.0, "slope_cm-1_per_GPa": 0.0, "kinetic_energy_and_motion": "Se 74%, Ca 26%"}, {"frequency_cm-1": 113, "symmetry": "Ag", "allowed_in": "Raman", "gruneisen_parameter": 0.5, "slope_cm-1_per_GPa": 1.0, "kinetic_energy_and_motion": "Se 77%, Ca 23%"}, {"frequency_cm-1": 115, "symmetry": "Bg", "allowed_in": "Raman", "gruneisen_parameter": 0.8, "slope_cm-1_per_GPa": 1.7, "kinetic_energy_and_motion": "Se 79%, Ca 21%"}, {"frequency_cm-1": 116, "symmetry": "Bu", "allowed_in": "infrared", "gruneisen_parameter": 1.2, "slope_cm-1_per_GPa": 2.6, "kinetic_energy_and_motion": "Se 80%, Ca 16%"}, {"frequency_cm-1": 116, "symmetry": "Bg", "allowed_in": "Raman", "gruneisen_parameter": 1.1, "slope_cm-1_per_GPa": 2.3, "kinetic_energy_and_motion": "Se 81%, Ca 19%"}, {"frequency_cm-1": 122, "symmetry": "Ag", "allowed_in": "Raman", "gruneisen_parameter": 1.8, "slope_cm-1_per_GPa": 4.0, "kinetic_energy_and_motion": "Se 99%"}, {"frequency_cm-1": 124, "symmetry": "Bg", "allowed_in": "Raman", "gruneisen_parameter": 1.7, "slope_cm-1_per_GPa": 3.9, "kinetic_energy_and_motion": "Se 96%"}, {"frequency_cm-1": 137, "symmetry": "Au", "allowed_in": "infrared", "gruneisen_parameter": 1.4, "slope_cm-1_per_GPa": 3.4, "kinetic_energy_and_motion": "Se 96%"}, {"frequency_cm-1": 138, "symmetry": "Ag", "allowed_in": "Raman", "gruneisen_parameter": 1.2, "slope_cm-1_per_GPa": 3.1, "kinetic_energy_and_motion": "Se 95%"}, {"frequency_cm-1": 140, "symmetry": "Au", "allowed_in": "infrared", "gruneisen_parameter": 1.0, "slope_cm-1_per_GPa": 2.7, "kinetic_energy_and_motion": "Se 87%"}, {"frequency_cm-1": 144, "symmetry": "Ag", "allowed_in": "Raman", "gruneisen_parameter": 1.2, "slope_cm-1_per_GPa": 3.2, "kinetic_energy_and_motion": "Se 96%"}, {"frequency_cm-1": 158, "symmetry": "Ag", "allowed_in": "Raman", "gruneisen_parameter": 1.1, "slope_cm-1_per_GPa": 3.3, "kinetic_energy_and_motion": "Se 100%"}, {"frequency_cm-1": 159, "symmetry": "Bu", "allowed_in": "infrared", "gruneisen_parameter": 2.1, "slope_cm-1_per_GPa": 6.3, "kinetic_energy_and_motion": "Ca 89%; stretches Ca–Se"}, {"frequency_cm-1": 166, "symmetry": "Au", "allowed_in": "infrared", "gruneisen_parameter": 2.1, "slope_cm-1_per_GPa": 6.5, "kinetic_energy_and_motion": "Ca 86%; stretches Ca–Se"}, {"frequency_cm-1": 168, "symmetry": "Bg", "allowed_in": "Raman", "gruneisen_parameter": 2.2, "slope_cm-1_per_GPa": 7.0, "kinetic_energy_and_motion": "Ca 82%, Se 18%; stretches Ca–Se"}, {"frequency_cm-1": 172, "symmetry": "Bg", "allowed_in": "Raman", "gruneisen_parameter": 2.06, "slope_cm-1_per_GPa": 6.6, "kinetic_energy_and_motion": "Ca 81%, Se 19%; stretches Ca–Se"}, {"frequency_cm-1": 179, "symmetry": "Bu", "allowed_in": "infrared", "gruneisen_parameter": 2.21, "slope_cm-1_per_GPa": 7.3, "kinetic_energy_and_motion": "Ca 76%, Se 24%; stretches Ca–Se"}, {"frequency_cm-1": 182, "symmetry": "Bu", "allowed_in": "infrared", "gruneisen_parameter": 2.18, "slope_cm-1_per_GPa": 7.3, "kinetic_energy_and_motion": "Ca 69%, Se 31%; stretches Ca–Se"}, {"frequency_cm-1": 183, "symmetry": "Au", "allowed_in": "infrared", "gruneisen_parameter": 2.21, "slope_cm-1_per_GPa": 7.5, "kinetic_energy_and_motion": "Ca 68%, Se 32%; stretches Ca–Se"}, {"frequency_cm-1": 185, "symmetry": "Bu", "allowed_in": "infrared", "gruneisen_parameter": 2.29, "slope_cm-1_per_GPa": 7.8, "kinetic_energy_and_motion": "Ca 75%, Se 25%; stretches Ca–Se"}, {"frequency_cm-1": 189, "symmetry": "Ag", "allowed_in": "Raman", "gruneisen_parameter": 2.25, "slope_cm-1_per_GPa": 7.9, "kinetic_energy_and_motion": "Ca 73%, Se 27%; stretches Ca–Se"}, {"frequency_cm-1": 192, "symmetry": "Bg", "allowed_in": "Raman", "gruneisen_parameter": 2.34, "slope_cm-1_per_GPa": 8.3, "kinetic_energy_and_motion": "Ca 74%, Se 26%; stretches Ca–Se"}, {"frequency_cm-1": 198, "symmetry": "Au", "allowed_in": "infrared", "gruneisen_parameter": 1.79, "slope_cm-1_per_GPa": 6.6, "kinetic_energy_and_motion": "Ca 86%; stretches Ca–Se"}, {"frequency_cm-1": 201, "symmetry": "Bu", "allowed_in": "infrared", "gruneisen_parameter": 1.79, "slope_cm-1_per_GPa": 6.7, "kinetic_energy_and_motion": "Ca 91%; stretches Ca–Se"}, {"frequency_cm-1": 209, "symmetry": "Ag", "allowed_in": "Raman", "gruneisen_parameter": 1.59, "slope_cm-1_per_GPa": 6.2, "kinetic_energy_and_motion": "Ca 95%; stretches Ca–Se"}, {"frequency_cm-1": 209, "symmetry": "Bg", "allowed_in": "Raman", "gruneisen_parameter": 1.72, "slope_cm-1_per_GPa": 6.7, "kinetic_energy_and_motion": "Ca 93%; stretches Ca–Se"}, {"frequency_cm-1": 241, "symmetry": "Bu", "allowed_in": "infrared", "gruneisen_parameter": 1.13, "slope_cm-1_per_GPa": 5.0, "kinetic_energy_and_motion": "Ca 94%; stretches Ca–Se"}], "bulk_modulus_GPa": 54, "percent_change_of_axes_for_1_percent_of_volume": {"a": 0.33, "b": 0.34, "c": 0.33}}, "structure": {"cell": {"a": 7.272, "b": 12.596, "c": 7.268, "beta": 109.49}, "sites": [["Ca", "2a", 0, 0, 0], ["Ca", "4g", 0, 0.3353, 0], ["Ca", "4h", 0, 0.1672, 0.5], ["Sn", "2d", 0, 0.5, 0.5], ["Se", "4i", 0.2464, 0, 0.7521], ["Se", "8j", 0.2471, 0.1687, 0.2476]], "relaxed_in": "r²SCAN+rVV10", "starting_structure": "a calculated one from the Alexandria database"}, "ground_state": {"method": "r²SCAN+rVV10", "program": "dft", "energy_above_hull_meV_per_atom": 26, "magnetic_order": "none"}, "notes_on_the_results": {"notes": ["A separate calculation of its harmonic spectrum, by frozen waves, found no imaginary mode at its own wavevectors."]}, "run_times": {"this_property": ["r²SCAN+rVV10 relaxation in a fixed cell, 7 runs (12 atoms, 5×5×5 k-mesh): from 11 s (1 step) to 20 s (3 steps) on 16 vCPUs (AMD EPYC), summing to 94 s.", "r²SCAN+rVV10 finite-difference Γ-point phonons with their ground state, 3 runs (12 atoms, 60 k-points): 2.9 to 3.5 min each on 16 vCPUs (Intel Xeon), summing to 9.4 min.", "Together these used 2.9 vCPU-hours."]}}